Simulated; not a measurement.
{"step": "SiCl4* → SiCl3* + Cl*", "covered_by": "Pt*, 28 in the cell, or 17.7 a nm²", "face": "PtSi(011)", "about": "Part of a network of reactions for the thermal atomic layer deposition of PtSi on itself. The slab was cut from the crystal at rev-vdW-DF2's lattice (a = 5.657, b = 3.626, c = 5.967 Å), and is 8.2 Å thick, with its lowest 50% of atoms held and Si outermost. In rev-vdW-DF2 it had the lowest surface energy of 37 endings of 9 low-index faces that aren't polar, each in its smallest cell, at chemical potentials midway between those of the film's equilibria with its two neighbouring solids. In rev-vdW-DF2's tests of this slab with Cl, CO and an adatom, a finer k-mesh than the energies' moved an energy of adsorption by up to 0.02 eV (1.4%), and more held layers by 0.11 eV (9.7%), where the percentages are of those energies' mean size.", "method": "Plane-wave PAW DFT in our DFT code. rev-vdW-DF2 made the structures and vibrations, from starts that learned potentials proposed, and r²SCAN+rVV10, optB88-vdW and RPBE are single points on those structures. optB88-vdW is close kin to rev-vdW-DF2, so their agreement shows little. RPBE has no dispersion, so it binds large fragments too weakly, to the slab and to each other. A star marks what is adsorbed. Energies are electronic, with no zero-point energy unless they say so. PET-MAD ran with D3 dispersion. The slab is Pt48Si48, with its lowest 48 atoms held, in a cell of 1.58 nm² by 30 Å, with a dipole correction. Its k-mesh is 2×2 shifted for structures and 2×2 shifted for energies, which are extrapolated from a Gaussian smearing of 0.2 eV. Each energy had a search for lower electronic states. rev-vdW-DF2's also tested for a magnet, and the other methods have spin only where it found one. In a bond or a structure the slab's atoms are marked (s) and the layer's (l), and z is from the slab's highest atom under the layer alone. Atoms count as bonded within 1.22 times the sum of their covalent radii plus 0.1 Å, and hollows of different stacking aren't told apart. Wavenumbers are with the slab held still, so by the reduced mass the stretch of a bond to one of its atoms is too low, by up to about half where that atom is much the lighter. The layer is held still too, so the stretch of a heavy atom's bond to one of its light atoms can be several times too low. The layer serves as the surface. Its atoms stay near their places in the lowest arrangement found in which all touch the slab, and none of the slab's moves by over about 1.8 Å. Each energy is taken against that layer alone. Whatever the equation names is added to the whole layer. Whether such a layer would form, or last at a process's temperature, isn't tested here. Each reactant and product is at its lowest found, in a cell of its own with the whole layer. But SiCl4* was sought by landing the free molecule, so a lower form may lie behind a barrier. A path may pass through such a form, and the values still count from the given one.", "the_layer_alone_in_rev-vdW-DF2": {"copies_by_their_bonds": {"Pt to 1 Si": 14, "Pt to 1 Pt and 2 Si": 4, "Pt to 2 Pt and 1 Si": 4, "Pt to 1 Pt and 1 Si": 4, "Pt to 3 Pt and 2 Si": 2}, "contacts_of_bonding_length_between_copies": {"Pt–Pt": 84}, "it_rebuilds_the_face": "It moves atoms of the slab by up to about 1.1 Å."}, "search": "The learned potential PET-MAD began 18 scans and 40 guesses with the bonds half made, and refined the lowest. DFT tried 3 of its lowest paths, and a lower one may exist. Moves between sites are taken to be faster than the step.", "known_errors": ["Against 15 barriers of small molecules on Ru, Rh, Ir and NiAl, derived from measurements (three are those of functionals that match molecular beams, one of them RPBE), the mean absolute error was 0.41 eV (46% of the mean size) in rev-vdW-DF2, 0.50 (55%) in r²SCAN+rVV10, 0.35 (39%) in optB88-vdW and 0.16 (18%) in RPBE. On average rev-vdW-DF2 put the 7 from the gas 0.56 eV (77%) too low, the 5 splittings on the surface 0.29 eV (31%) too low and the 3 recombinations 0.28 eV (22%) too high. In rev-vdW-DF2, 29 differences between them of over 0.2 eV (0.87 on average) were 58% off, and 86% had the right sign. So rev-vdW-DF2 missed our pass mark (0.2 eV and 25%, with differences under 50% off and 85% right in sign). RPBE met it. Trends between faces are barely tested. No measured case had a halogen, a precursor or a large ligand, or was on Mo or a silicide.", "That check is of clean faces. Among spectators only two values were checked, water's binding among O on Ru and CO's barrier to burning among O on Rh (with 0.44 of a layer, against the measured 0.5), and the mean absolute error was 0.18 eV (20% of the mean size) in rev-vdW-DF2, 0.33 (37%) in r²SCAN+rVV10, 0.18 (21%) in optB88-vdW and 0.27 (30%) in RPBE. These are too few for a pass.", "A lower arrangement may exist. A fragment that is no step's reactant has seldom had such a start.", "Of 161 random states and tops on covered faces, a search twice as long from another seed found one lower by over 0.1 eV for 29 (18%), by 1.12 eV at most, and only a higher one for 25. It found one for 1 of the 2 that had none.", "In 14 random cases with no spin in the narrower cells, VASP's r²SCAN+rVV10 gave the saddles' heights over their two ends within 0.008 eV of this program's on average (1.0% of their mean size), and 0.04 eV at worst."], "outcome": "The top is a saddle that was converged on DFT's forces, with a negative curvature along its mode. DFT relaxations from its two sides gave the structures before and after it. Those could stop at 0.05 eV/Å, so either may be a shelf and no true minimum. The saddle's mode hardly changes the reacting Si–Cl distance, so it's mainly another motion, such as a turn, a slide or an approach to the slab.", "top_above_the_reactants_eV": {"covered": {"rev-vdW-DF2": 0.21, "r²SCAN+rVV10": 0.25, "optB88-vdW": 0.26, "RPBE": 0.33, "range": "0.12 eV, 46% of their mean size (0.05 eV without RPBE)"}, "clean": {"rev-vdW-DF2": 0.52, "r²SCAN+rVV10": 0.56, "optB88-vdW": 0.54, "RPBE": 0.79}}, "top_above_the_free_molecule_eV": {"covered": {"rev-vdW-DF2": -0.41, "r²SCAN+rVV10": -0.58, "optB88-vdW": -0.48, "RPBE": 0.69, "range": "1.27 eV, 235% of their mean size (0.17 eV without RPBE)", "signs": "differ, but only by RPBE's"}, "clean": {"rev-vdW-DF2": 0.13, "r²SCAN+rVV10": 0.12, "optB88-vdW": 0.04, "RPBE": 1.03}}, "rise_of_the_top_from_the_clean_face_eV": {"rev-vdW-DF2": -0.55, "r²SCAN+rVV10": -0.7, "optB88-vdW": -0.52, "RPBE": -0.34, "range": "0.36 eV, 68% of their mean size (0.18 eV without RPBE)", "signs": "agree"}, "rates": {"about": "By transition-state theory, at kT/h over the highest in free energy of the top and the two sides, with no tunnelling, diffusion or count of equivalent paths. Where two fragments meet, a constant is per site, and is to be multiplied by both coverages. The adsorbate's atoms vibrate harmonically on a rigid slab, with imaginary modes and those under 50 cm⁻¹ raised to that, which understates the entropy of what is loosely bound. They leave out the layer's own vibrations and the entropy of its arrangements. The products apart have no energy here, so no rise to them is counted.", "°C": [200, 300, 400], "forward": {"rev-vdW-DF2_zero_point_change_to_the_top_eV": -0.01, "rev-vdW-DF2_prefactor_over_the_top_at_300_°C_per_s": "8.9e+11", "log10_rate_constant_per_s": {"rev-vdW-DF2": [9.8, 10.2, 10.5], "r²SCAN+rVV10": [9.4, 9.9, 10.2], "optB88-vdW": [9.3, 9.8, 10.1], "RPBE": [8.5, 9.1, 9.6], "range": [1.3, 1.1, 0.9], "range_without_RPBE": [0.5, 0.4, 0.4]}}, "from_the_gas": {"about": "Of an ideal gas that is trapped at every collision, and then either leaves or takes this step, on 15 sites a nm².", "collisions_per_site_and_s_at_10_Pa": [6200.0, 5600.0, 5200.0], "log10_chance_per_collision": {"rev-vdW-DF2": [-0.2, -0.6, -0.9], "r²SCAN+rVV10": [0.0, 0.0, -0.1], "optB88-vdW": [-0.1, -0.2, -0.5], "RPBE": [-11.7, -10.2, -9.1], "range": [11.7, 10.2, 9.0], "range_without_RPBE": [0.2, 0.6, 0.8]}}}, "in_rev-vdW-DF2": {"apart": {"SiCl4*": "Cl to 1 Pt", "Cl*": "Cl to 2 Pt"}, "along_the_path": {"before": {"eV_against_the_top_on_the_structures_mesh": -0.21, "parting_Si2–Cl5_Å": 2.06, "bonded": "Cl to 1 Pt"}, "top": {"eV_against_the_top_on_the_structures_mesh": 0.0, "parting_Si2–Cl5_Å": 2.1, "bonded": "Si to 1 Pt; Cl to 1 Pt (×2)"}, "after": {"eV_against_the_top_on_the_structures_mesh": -0.73, "parting_Si2–Cl5_Å": 3.38, "bonded": "Si to 1 Pt; Cl to 1 Pt; Cl to 2 Pt"}}, "at_the_top": {"bonds_to_the_slab_Å": {"Si2–Pt(l)": [2.89], "Cl4–Pt(l)": [2.65], "Cl5–Pt(l)": [2.54]}, "own_bonds_Å": {"Cl1–Si2": 2.06, "Si2–Cl3": 2.06, "Si2–Cl4": 2.08, "Si2–Cl5": 2.1}, "bader_charge_e": 0.07, "bader_charges_e": {"Cl1": -0.71, "Si2": 2.72, "Cl3": -0.67, "Cl4": -0.65, "Cl5": -0.62}, "work_function_eV": {"the_layer_alone": 5.58, "with_it": 5.27}, "wavenumbers_cm-1": "75i 26 28 43 62 92 140 157 182 209 215 343 504 520 539", "structure_Å": "Cl1 0.00 0.00 6.91; Si2 0.25 -0.08 4.87; Cl3 0.07 1.90 4.33; Cl4 -1.41 -1.21 4.31; Cl5 2.12 -1.01 4.77; Pt(l) 1.51 -0.67 2.33; Pt(l) -0.60 -2.30 2.04"}}, "notes": ["SiCl4* is bound differently on the clean face (no bond to the slab), so the two faces' values are of unlike states.", "SiCl4* is taken as it lands from the gas, with no full bond from its Si to the slab. A form with one may be much lower, and may be the one in which it lands on another face.", "The two faces' tops are bound in unlike ways, so their difference includes a change of path.", "In RPBE the reactant lies above the free molecule at this structure, so barriers and rates from that state mean little there."], "run_times": ["a search for a fragment's layers with the learned potential PET-MAD (128 atoms): 9,086 s on 16 vCPUs (AMD EPYC).", "anneals by molecular dynamics, and relaxations with a learned potential, and not DFT (124 atoms): 121 s on one shared H100.", "relaxations with a learned potential, and not DFT (124 atoms): 1 s on one shared H100.", "rev-vdW-DF2 relaxation of a slab in our DFT code, 4 runs (124 atoms): 258 to 484 s each on 16 vCPUs (AMD EPYC).", "rev-vdW-DF2 single point on a slab in our DFT code, with a search for lower electronic states, 4 runs (124 to 129 atoms): 56 to 699 s each on 16 vCPUs (AMD EPYC, Intel Xeon).", "a search for a fragment's poses with the learned potential PET-MAD (129 atoms): 1,039 s on 16 vCPUs (Intel Xeon).", "a search for a step's saddles with the learned potential PET-MAD (129 atoms): 1,496 s on 16 vCPUs (Intel Xeon).", "rev-vdW-DF2 search for a saddle and its ends in our DFT code, with the learned potential PET-MAD choosing the steps (129 atoms): 3,371 s on 16 vCPUs (Intel Xeon).", "r²SCAN+rVV10 single point on a slab in our DFT code, with a search for lower electronic states, 2 runs (124 to 129 atoms): 268 to 343 s each on 16 vCPUs (AMD EPYC).", "optB88-vdW single point on a slab in our DFT code, with a search for lower electronic states, 2 runs (124 to 129 atoms): 77 to 118 s each on 16 vCPUs (AMD EPYC, Intel Xeon).", "RPBE single point on a slab in our DFT code, with a search for lower electronic states, 2 runs (124 to 129 atoms): 77 to 224 s each on 16 vCPUs (Intel Xeon).", "rev-vdW-DF2 force constants of an adsorbate by finite differences in our DFT code (129 atoms): 1,070 s on 16 vCPUs (AMD EPYC)."]}